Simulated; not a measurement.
{"series": "NH3* + Cl* → NH2* + HCl* on Ir(111)", "what_changes": "the layer that covers the face", "about": "These values are gathered from the members' own records, and the series may have further members that aren't given here. A pair of members is compared in the methods that have both. The methods disagree on it if two put it in opposite orders, each by more than any stated margin, and it's otherwise too close to tell if one is within that margin. Signs are counted likewise. A percentage is null where the mean size is within the margin. Agreement between methods doesn't show that they're right.", "quantities": [{"quantity": "the top above the reactants, in eV", "methods_and_checks": ["Plane-wave PAW DFT. rev-vdW-DF2 made the structures and vibrations, from starts that learned potentials proposed, and r²SCAN+rVV10, optB88-vdW and RPBE are single points on those structures. optB88-vdW is close kin to rev-vdW-DF2, so their agreement shows little. RPBE has no dispersion, so it binds large fragments too weakly, to the slab and to each other. A star marks what is adsorbed. Energies are electronic, with no zero-point energy unless they say so. PET-MAD ran with D3 dispersion. A covered cell keeps its whole layer, and no barrier to getting through that is counted. Against 15 barriers of small molecules on Ru, Rh, Ir and NiAl, derived from measurements (three are those of functionals that match molecular beams, one of them RPBE), the mean absolute error was 0.41 eV (46% of the mean size) in rev-vdW-DF2, 0.50 (55%) in r²SCAN+rVV10, 0.35 (39%) in optB88-vdW and 0.16 (18%) in RPBE. On average rev-vdW-DF2 put the 7 from the gas 0.56 eV (77%) too low, the 5 splittings on the surface 0.29 eV (31%) too low and the 3 recombinations 0.28 eV (22%) too high. In rev-vdW-DF2, 29 differences between them of over 0.2 eV (0.87 on average) were 58% off, and 86% had the right sign. So rev-vdW-DF2 missed our pass mark (0.2 eV and 25%, with differences under 50% off and 85% right in sign). RPBE met it. Trends between faces are barely tested. No measured case had a halogen, a precursor or a large ligand, or was on Mo or a silicide. That check is of clean faces. Among spectators only two values were checked, water's binding among O on Ru and CO's barrier to burning among O on Rh (with 0.44 of a layer, against the measured 0.5), and the mean absolute error was 0.18 eV (20% of the mean size) in rev-vdW-DF2, 0.33 (37%) in r²SCAN+rVV10, 0.18 (21%) in optB88-vdW and 0.27 (30%) in RPBE. These are too few for a pass."], "members": [{"member": "none", "rev-vdW-DF2": 1.89, "r²SCAN+rVV10": 2.02, "optB88-vdW": 1.86, "RPBE": 1.86}, {"member": "Cl*, 8 in the cell, or 7.8 a nm²", "note": "Its own record lists doubts. ", "rev-vdW-DF2": 1.78, "r²SCAN+rVV10": 1.98, "optB88-vdW": 1.76, "RPBE": 1.26}], "agreement": {"margin": 0.05, "all methods but RPBE": {"on_each_member's_sign": {"agree": 2, "disagree": 0}, "on_each_pair's_order": {"agree": 0, "disagree": 0, "too_close_to_tell": 1}}, "all methods": {"on_each_member's_sign": {"agree": 2, "disagree": 0}, "on_each_pair's_order": {"agree": 0, "disagree": 0, "too_close_to_tell": 1}}, "r²SCAN+rVV10 against rev-vdW-DF2": {"on_each_member's_sign": {"agree": 2, "disagree": 0}, "on_each_pair's_order": {"agree": 0, "disagree": 0, "too_close_to_tell": 1}, "mean_difference": 0.165, "mean_absolute_difference_as_percent_of_the_mean_size": 9.0, "mean_absolute_difference_in_changes_between_members_as_percent_of_their_mean_size": 63.6}, "optB88-vdW against rev-vdW-DF2": {"on_each_member's_sign": {"agree": 2, "disagree": 0}, "on_each_pair's_order": {"agree": 1, "disagree": 0}, "mean_difference": -0.025, "mean_absolute_difference_as_percent_of_the_mean_size": 1.4, "mean_absolute_difference_in_changes_between_members_as_percent_of_their_mean_size": 9.1}, "RPBE against rev-vdW-DF2": {"on_each_member's_sign": {"agree": 2, "disagree": 0}, "on_each_pair's_order": {"agree": 1, "disagree": 0}, "mean_difference": -0.275, "mean_absolute_difference_as_percent_of_the_mean_size": 15.0, "mean_absolute_difference_in_changes_between_members_as_percent_of_their_mean_size": 445.5}}}]}